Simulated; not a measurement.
{"film": "amorphous InGaZnO₄ of low density (5.24 g/cm³)", "defect": "one added H", "method": "Plane-wave PAW DFT in VASP 6.6.1, with the potentials In_d, Ga_d_GW, Zn, O and H, at 450 eV, in a periodic amorphous cell of about 72 metal atoms, made self-consistent at the one k-point (¼, ¼, ¼). Each run begins with a rough one in PBEsol, which in a charged cell gives a BRMIX warning, as it starts from neutral atoms. Every run is a single point at a structure that r²SCAN relaxed in our DFT code, in a cell that a learned potential had quenched. A defect's structure is a minimum from a search about one site. It needn't be the lowest there, nor its charge the stable one. The cell has one defect for about 100 O, and a uniform background cancels any charge. Its O are matched to the perfect film's by the least movement, which also names any vacant site, and a distance from the defect is from the nearest of that site and its H. The O K edge is the absorption of X-rays by one O's 1s electron, in the dipole approximation, as the mean of three polarisations. The cell is made self-consistent, without spin, with a whole 1s electron or half of one taken from that O and from the cell, in the meta-GGA r²SCAN or LAK. With that density held, the empty levels are found at four special k-points. A line's energy is its level, plus the cost in total energy of the whole hole in the same functional, plus one constant for each method, which puts crystalline ZnO's highest peak at 537.6 eV, the median of seven published spectra, which span 1.1 eV. Lines are Gaussians, 1 eV wide at half height, and there are no vibrations or excitations of a second electron. Everything is for 528 to 548 eV. The edge is where the cross-section first reaches 0.25 Mb, the mean energy is weighted by it, and a peak is a maximum that stands out by 3% of the highest. An initial-state shift is the depth of r²SCAN's 1s level with no hole, less the mean in the perfect cell. For that, the levels of the half of the atoms that lie furthest from the defect are aligned with the perfect cell's. The O is the hydroxyl's, or at a vacancy the one within 4 Å whose level the vacancy changes most, up or down. It's compared with the O at the same site of the perfect film. A film's spectrum would be the mean over all its O. The initial-state shifts aren't corrected for the charged defect's periodic images or background. In, Ga and Zn count as bonded to O within 2.65, 2.35 and 2.5 Å, and to H within 2.45, 2.2 and 2.25, and H to O within 1.3.", "film's_making": "The film is modelled by 8 cubic, periodic and stoichiometric cells of 168 atoms, with no surface and no hydrogen of their own. A learned potential cooled each from a melt, at 10 K/ps from 1,900 to 700 K, in a swollen box that it then released, which left it less dense, with wider voids. r²SCAN relaxed the cells to zero pressure, though a cube keeps a shear stress of about 1 GPa, and aged them: it put a vacancy (neutral, and +2) or a proton at each O, or a hydride beside each metal atom, relaxed, undid that and relaxed again, and kept any form that was over 0.04 eV lower with no O–O or metal–metal bond. A wider search can still find lower ones. A sputtered or ALD film isn't made so, and its structure may differ.", "known_errors": "At three sites in r²SCAN with a whole hole, a 3×3×3 mesh in place of the four k-points changed the cross-section by 1% on average, and moved the edge and peaks by at most 0.1 eV, though a faint peak can come or go. No larger cell was tried, and no second code has repeated a spectrum.", "lab_check": "Six measured peaks of crystalline β-Ga₂O₃, In₂O₃ and Mg(OH)₂ were compared with our nearest ones. On the scale that we had fixed beforehand, from the highest peaks of ZnO and MgO, r²SCAN's with a whole hole were 1.0 eV off on average, or 30% of the peaks' spacing, which misses our bar of 15%. That matched different peaks of MgO, so after seeing the spectra we set the scale here on ZnO alone. On it the miss is 0.5 eV (15%) with a whole hole in either functional, which is no fresh test. Half a hole does as well on the oxides, but gives no separate first peak in the hydroxide. The heights weren't checked, and we found no measured spectrum of a film like these or of a defect.", "series": "O K edges: added H atoms in amorphous InGaZnO₄ of low density (5.24 g/cm³)", "cell": {"name": "cell 7, site 102", "atoms_with_no_defect": "In24 Ga24 Zn24 O96", "side_Å": 13.43, "film's_density_g/cm³": 5.24}, "charge": "+1", "hydrogen_is": "a hydroxyl", "atoms_within_4_Å_of_the_defect_or_described_below,_by_their_numbers_in_this_cell,_xyz_in_Å": "H 168: 0.00 0.00 0.00; O 83: 0.75 0.05 0.65; O 144: -1.07 0.03 -1.19; Zn 69: -0.91 -1.99 -0.89; In 1: 2.21 1.09 -0.29; In 4: -1.93 1.78 -0.45; In 12: 0.55 -1.35 2.24; O 93: -0.66 -2.48 0.95; O 86: -0.38 2.85 0.47; O 118: 0.40 -2.46 -2.16; O 110: 2.59 0.16 -2.10; O 153: -0.51 -0.08 3.44; Zn 68: 1.29 -1.13 -3.17; In 7: -2.78 -0.32 -2.38; O 108: 2.58 -1.98 2.00; O 90: -2.88 2.10 1.51; O 78: 2.37 3.12 -0.27; O 102: 3.66 0.81 1.28; O 149: -2.85 -2.33 -1.55", "O": "atom 83", "is": "a hydroxyl's O", "neighbours_(and_how_many_O_each_metal_has)": "In at 2.02 Å (4 O), In at 2.12 Å (5 O); H at 0.996 Å", "from_the_defect_Å": 1.0, "in_the_perfect_film": "In at 1.97 Å (4 O), Zn at 2.01 Å (4 O), In at 2.07 Å (5 O)", "moved_from_there_Å": 0.22, "initial-state_shift_in_r²SCAN_eV": 0.49, "of_which_the_change_from_the_perfect_film_eV": 1.12, "absorption_in_the_perfect_film": {"cross-section_in_Mb_at_every_0.5_eV_from_528_eV": {"r²SCAN, whole hole": "0.00 0.00 0.00 0.02 0.09 0.20 0.29 0.44 0.64 0.69 0.63 0.55 0.52 0.56 0.60 0.63 0.63 0.62 0.64 0.70 0.77 0.75 0.69 0.58 0.52 0.53 0.53 0.51 0.48 0.43 0.39 0.37 0.36 0.37 0.36 0.37 0.40 0.43 0.47 0.45 0.39", "r²SCAN, half a hole": "0.00 0.00 0.01 0.04 0.12 0.21 0.31 0.47 0.67 0.76 0.67 0.59 0.59 0.61 0.61 0.63 0.69 0.76 0.79 0.80 0.81 0.85 0.80 0.70 0.67 0.69 0.69 0.68 0.61 0.53 0.47 0.45 0.44 0.42 0.42 0.43 0.45 0.51 0.52 0.47 0.43", "LAK, whole hole": "0.00 0.00 0.00 0.03 0.12 0.22 0.31 0.49 0.66 0.67 0.59 0.49 0.49 0.55 0.63 0.65 0.61 0.60 0.64 0.70 0.72 0.67 0.60 0.52 0.50 0.52 0.51 0.49 0.47 0.43 0.39 0.36 0.36 0.36 0.34 0.37 0.40 0.44 0.45 0.40 0.37"}, "peaks_in_eV_(and_Mb)": {"r²SCAN, whole hole": "532.4 (0.70), 538.1 (0.77), 547.1 (0.47)", "r²SCAN, half a hole": "532.4 (0.76), 538.5 (0.85), 546.8 (0.52)", "LAK, whole hole": "532.3 (0.68), 535.4 (0.65), 537.8 (0.73), 546.8 (0.45)"}, "edge_eV": {"r²SCAN, whole hole": 530.78, "r²SCAN, half a hole": 530.72, "LAK, whole hole": 530.71}, "mean_energy_eV": {"r²SCAN, whole hole": 538.64, "r²SCAN, half a hole": 538.78, "LAK, whole hole": 538.55}}, "absorption_with_the_defect": {"cross-section_in_Mb_at_every_0.5_eV_from_528_eV": {"r²SCAN, whole hole": "0.00 0.00 0.00 0.00 0.00 0.00 0.01 0.05 0.14 0.22 0.33 0.52 0.62 0.55 0.45 0.43 0.55 0.68 0.70 0.69 0.75 1.00 1.31 1.40 1.16 0.94 0.87 0.69 0.52 0.47 0.46 0.46 0.43 0.41 0.38 0.34 0.33 0.32 0.34 0.38 0.41", "r²SCAN, half a hole": "0.00 0.00 0.00 0.00 0.00 0.00 0.01 0.06 0.14 0.22 0.34 0.50 0.60 0.52 0.41 0.45 0.55 0.57 0.55 0.56 0.63 0.77 0.97 1.13 1.08 1.01 1.10 1.14 1.08 0.93 0.78 0.70 0.65 0.57 0.49 0.45 0.41 0.40 0.43 0.46 0.47", "LAK, whole hole": "0.00 0.00 0.00 0.00 0.00 0.00 0.01 0.05 0.14 0.21 0.33 0.51 0.59 0.55 0.46 0.43 0.55 0.68 0.71 0.72 0.77 0.99 1.29 1.35 1.07 0.87 0.85 0.69 0.53 0.49 0.48 0.46 0.43 0.41 0.37 0.33 0.33 0.32 0.34 0.38 0.40"}, "peaks_in_eV_(and_Mb)": {"r²SCAN, whole hole": "534.0 (0.62), 539.4 (1.41)", "r²SCAN, half a hole": "534.0 (0.60), 539.6 (1.14), 541.4 (1.15)", "LAK, whole hole": "534.0 (0.59), 539.3 (1.37)"}, "edge_eV": {"r²SCAN, whole hole": 532.68, "r²SCAN, half a hole": 532.63, "LAK, whole hole": 532.71}, "mean_energy_eV": {"r²SCAN, whole hole": 539.62, "r²SCAN, half a hole": 540.25, "LAK, whole hole": 539.62}}, "change_from_the_perfect_film_eV": {"edge": {"r²SCAN, whole hole": 1.9, "r²SCAN, half a hole": 1.91, "LAK, whole hole": 2.0}, "mean energy": {"r²SCAN, whole hole": 0.98, "r²SCAN, half a hole": 1.47, "LAK, whole hole": 1.07}}, "run_times": ["r²SCAN ground state, with core levels and field gradients, in VASP, 2 runs (168 to 169 atoms): 525 to 798 s each on 16 vCPUs (AMD EPYC, Intel Xeon).", "r²SCAN single point with a core hole, and its absorption at that density, in VASP, 2 runs (168 to 169 atoms): 1,947 to 2,340 s each on 16 vCPUs (AMD EPYC).", "r²SCAN single point with half a core hole, and its absorption at that density, in VASP, 2 runs (168 to 169 atoms): 3,055 to 3,191 s each on 16 vCPUs (AMD EPYC, Intel Xeon).", "LAK single point with a core hole, and its absorption at that density, in VASP, 2 runs (168 to 169 atoms): 2,337 to 2,692 s each on 16 vCPUs (Intel Xeon).", "LAK ground state, with core levels and field gradients, in VASP, 2 runs (168 to 169 atoms): 810 to 1,017 s each on 16 vCPUs (AMD EPYC)."]}